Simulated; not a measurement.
{"formula": "Hf3Ti4As4", "space_group": "Immm", "property": "optical response and colour of a metal", "method": {"name": "r²SCAN", "program": "dft", "known_error": "In our tests on 21 metals, its reflectance near 633 nm missed the measured one by 4 percentage points in the median, but by 19 to 28 in copper, TiN and AuAl₂, and in an earlier test by 38 in VN."}, "notes": ["The spectrum is that of independent particles, without local fields or spin–orbit coupling. The free electrons' damping isn't calculated, but taken as 0.1 eV. The transitions between bands are smeared by 0.1 eV, and their lifetimes, which would smooth peaks and dips, are left out.", "A reflectance is a flat surface's at normal incidence, and the colour is that of its mirror reflection in daylight. They and ε are means over polarisations. The film is free-standing and has that mean ε, and the sunlight is AM1.5G. The sphere is far smaller than the wavelength, and a value for a range is a mean over photon energy.", "The lowest plasmon is taken as the first energy at which ε₁ rises through zero with an ε₂ under 2, or under 5 if that zero is sharp. The strongest peak of energy loss can lie far higher. Over 8 eV ε₁ often grazes zero, so the plasmon can be many eV wide, and another zero could have counted. Its energy hasn't been tested against measurement."], "values": {"unscreened_plasma_energy_of_free_electrons_eV": 2.97, "least_unscreened_plasma_energy_over_polarisations_eV": 2.64, "polarisation_of_plasmon_and_onset": "along a", "lowest_plasmon_eV": 19.37, "interband_onset_eV": null, "reflectance_percent": {"450 nm": 48, "550 nm": 52, "633 nm": 51, "650 nm": 52}, "permittivity_at_633_nm": {"ε1": 3.9, "ε2": 20}, "interband_ε2": {"0.5 eV": 40, "0.75 eV": 36, "1 eV": 30, "1.25 eV": 27, "1.5 eV": 26, "2 eV": 20, "3 eV": 13, "5 eV": 9.8}, "colour_CIELAB": {"L*": 77, "a*": -1, "b*": 3, "C*": 3}, "sunlight_absorbed_by_an_opaque_piece_percent": 47, "daylight_through_a_10_nm_film_percent": 23, "width_of_hyperbolic_range_eV": 0.0, "absorption_of_a_small_sphere_in_water_um2_per_um3": {"400 to 700 nm": 15, "700 to 1350 nm": 4.7}, "mean_interband_ε2_from_800_to_2500_nm": 31}, "structure": {"cell": {"a": 3.534, "b": 7.665, "c": 14.205}, "sites": [["Hf", "2a", 0, 0, 0], ["Hf", "4j", 0.5, 0, 0.3911], ["Ti", "8l", 0, 0.3106, 0.3291], ["As", "4h", 0, 0.2046, 0.5], ["As", "4i", 0, 0, 0.2464]], "relaxed_in": "r²SCAN", "starting_structure": "a calculated one from the Alexandria database"}, "ground_state": {"method": "r²SCAN", "program": "dft", "energy_above_hull_meV_per_atom": 97, "magnetic_order": "none"}, "notes_on_the_results": {"notes": ["The free electrons' plasma energy is 2.97 eV (3.2 along a, 3.1 along b and 2.6 along c). The plasmon is given for light polarised along a, where the crystal conducts best. That polarisation's ε₁ first rises through zero at 0.69 eV, but with an ε₂ of 27 that is too damped to count as a plasmon. The lowest zero that is sharp, or has little loss, is the plasmon at 19.37 eV.", "For light polarised along a, the ε₂ of the transitions between bands is already over 1 at 0.3 eV, the lowest energy that is looked at, so no onset is given. A clear window, in which it stays under 1 just above the plasmon, is looked for only where the plasmon lies under 5 eV.", "At 633 nm, depending on the polarisation, it reflects 48% along a, 52% along b and 54% along c, a contrast of 5 points by the unrounded values.", "The absorption of a small sphere of it in water has no strong, clear peak between 0.5 and 5 eV, but rises to 46 μm² per μm³ by 5 eV. The sphere's plasmon needs ε₁ near −3.5 and a small ε₂.", "From 6.05 eV to 6.38 eV, ε₁ is negative for one polarisation and positive for another, and that is the widest of several such stretches. But to count as hyperbolic it has to be larger in size than ε₂ in both, and no such range is 0.05 eV wide. Within that stretch it comes nearest at 6.30 eV, where ε is 0.78 + 10i along a, −0.82 + 11i along b and −0.41 + 9.9i along c."]}, "run_times": {"this_property": ["r²SCAN single point with independent-particle optics (11 atoms, 288 k-points, 144-point k-mesh for the optics, 186 bands, k·p interpolation between the k-points): 3.0 min on 4 vCPUs (Intel Xeon)."]}}